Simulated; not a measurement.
{"formula": "Li2MgZnCl6", "space_group": "R3", "property": "refractive index and optical absorption", "method": {"name": "r²SCAN by independent particles, moved to HSE06's gap, without excitons, local fields, phonons or spin–orbit coupling", "program": "dft", "known_error": "In our tests on 54 crystals with direct gaps over 1.2 eV, it missed the refractive index measured below the gap by 3% on average, while Abbe numbers were about a quarter too high, and absorption near the edge was often only half the measured."}, "notes": ["The onsets rest on HSE06's gap, which is too narrow in such halides, and leave out excitons, which lower a real edge and so take back part of that error. In our tests on five, that gap lay from 1.5 eV under the measured edge of absorption to 0.3 above it.", "The remaining notes are on the crystal's structure and ground state.", "The gap of a halide in r²SCAN is typically 25 to 35% too narrow, by our tests."], "structure": {"cell": {"a": 6.274, "c": 17.167}, "sites": [["Li", "3a", 0, 0, 0], ["Li", "3a", 0, 0, 0.497], ["Mg", "3a", 0, 0, 0.6922], ["Zn", "3a", 0, 0, 0.1941], ["Cl", "9b", 0.0236, 0.344, 0.2648], ["Cl", "9b", 0.0265, 0.6761, 0.7662]], "relaxed_in": "r²SCAN", "starting_structure": "a calculated one from the Alexandria database"}, "values": {"refractive_index_at_long_wavelengths": 1.77, "electronic_permittivity": 3.15, "refractive_index_at_589_nm": 1.8, "birefringence_at_long_wavelengths": 0.0, "birefringence_at_589_nm": 0.001, "abbe_number": 44, "onset_of_direct_absorption_at_1_per_μm_eV": 5.68, "onset_above_band_gap_eV": 0.04, "onset_of_direct_absorption_at_10_per_μm_eV": 6.2, "direct_absorption_at_589_nm_per_μm": 0, "efficiency_of_an_ideal_solar_cell_0.5_μm_thick_by_direct_absorption_percent": 0.0}, "ground_state": {"method": "r²SCAN", "program": "dft", "energy_above_hull_meV_per_atom": 43, "magnetic_order": "none"}, "notes_on_the_results": {"notes": ["Every transition is moved up by 0.75 eV, which makes the least direct gap 5.65 eV, as in HSE06. That is also its band gap, to within 0.02 eV.", "The transition across r²SCAN's least direct gap, at Γ, is allowed: its Kane energy 2|p|²/m is 2.12 eV, as a mean over polarisations (0.00 across c and 6.4 along c). Another strong transition lies only 0.06 eV higher, and isn't counted.", "The polarisations' onsets lie close together: their spread, from where one reaches 1 per μm to where all do, is 0.06 eV.", "Up to 13 eV, the mean ε₂, smoothed by 0.1 eV, has peaks of 1.5 at 7.0 eV, 5.4 at 9.6 eV and 5.6 at 10.9 eV."]}, "run_times": {"this_property": ["HSE06 single point with band energies (10 atoms, 3×3×3 k-mesh, bands at 4 k-points): 36 s on 16 vCPUs (Intel Xeon).", "r²SCAN single point with independent-particle optics (10 atoms, 98 k-points, 74 bands, k·p interpolation between the k-points): 35 s on 4 vCPUs (Intel Xeon).", "r²SCAN single point with independent-particle optics (10 atoms, 98 k-points, 1 k-point for the optics, 23 empty bands): 16 s on 4 vCPUs (Intel Xeon).", "Together these used 13 vCPU-minutes."]}}